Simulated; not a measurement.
{"formula": "Y2CoNi3", "space_group": "R-3m", "property": "Bader charges", "method": {"name": "r²SCAN, with Bader's analysis of the density", "program": "our DFT code", "known_error": "In our tests on over 100 crystals, our DFT code's and VASP's mean charges of an element differed by 0.01 e in the median, and by about 0.3 e at most, in perchlorates, where our DFT code's match a calculation with all the electrons."}, "notes": ["A Bader charge is not an oxidation state: in a salt it's usually smaller, and in an alloy it also counts how the atoms share the space.", "Our own script averages the atoms' charges, and gives any maximum of the density on a bond between two like atoms of a non-metal or metalloid to those atoms.", "Electrons between the atoms, as in an electride, count as an atom's unless the density has a maximum there.", "The remaining notes are on the crystal's structure and ground state.", "r²SCAN puts the magnetic metals Cr, Fe and Co too low in energy beside many of their compounds, so one that has been made can seem unstable, most of all where that element is among its competing phases.", "r²SCAN can give a metal moments that are too large, or that the real one lacks, and can choose the wrong order."], "caution": "The crystal's structure or ground state is in some doubt; see the notes after the results.", "structure": {"cell": {"a": 5.067, "c": 12.307}, "sites": [["Y", "6c", 0, 0, 0.3747], ["Ni", "9d", 0.5, 0, 0.5], ["Co", "3a", 0, 0, 0]], "relaxed_in": "r²SCAN", "starting_structure": "a guess, made by putting other elements into a known structure and scaling its cell"}, "values": {"mean_charges_e": {"Y": 1.47, "Co": -0.62, "Ni": -0.78}, "mean_basin_volumes_Å3": {"Y": 14.5, "Ni": 15.6, "Co": 15.4}}, "ground_state": {"method": "r²SCAN", "program": "our DFT code", "energy_above_hull_meV_per_atom": 61, "magnetic_order": "antiferromagnetic"}, "notes_on_the_results": {"notes": ["The remaining notes are on the crystal's structure and ground state.", "In its magnetic order, a distortion strains the crystal by up to 0.8%, which is averaged out in the structure that is given."]}, "run_times": {"this_property": ["Our DFT code, r²SCAN single point with Bader charges (12 atoms, 512 k-points, spin-polarised): 72 s on 16 vCPUs (AMD EPYC)."]}}